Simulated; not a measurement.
{"formula": "ScPt2Sn2", "space_group": "P2_1/m", "property": "Bader charges", "method": {"name": "r²SCAN, with Bader's analysis of the density", "program": "our DFT code", "known_error": "In our tests on over 100 crystals, our DFT code's and VASP's mean charges of an element differed by 0.01 e in the median, and by about 0.3 e at most, in perchlorates, where our DFT code's match a calculation with all the electrons."}, "notes": ["Sites are numbered by element in the order of the structure's list, and are given only where an element's atoms differ by 0.05 e or more.", "A Bader charge is not an oxidation state: in a salt it's usually smaller, and in an alloy it also counts how the atoms share the space.", "Our own script averages the atoms' charges, and gives any maximum of the density on a bond between two like atoms of a non-metal or metalloid to those atoms.", "Electrons between the atoms, as in an electride, count as an atom's unless the density has a maximum there.", "The values leave out spin–orbit coupling."], "structure": {"cell": {"a": 4.513, "b": 4.601, "c": 9.951, "beta": 91.01}, "sites": [["Sc", "2e", 0.2197, 0.25, 0.1744], ["Pt", "2e", 0.7005, 0.25, 0.0348], ["Pt", "2e", 0.7604, 0.25, 0.6614], ["Sn", "2e", 0.26, 0.25, 0.8231], ["Sn", "2e", 0.2542, 0.25, 0.4941]], "relaxed_in": "r²SCAN", "starting_structure": "a calculated one from the Alexandria database"}, "values": {"mean_charges_e": {"Sc": 1.67, "Pt": -1.39, "Sn": 0.56}, "charges_of_unlike_sites_e": {"Pt1": -1.27, "Pt2": -1.52}, "mean_basin_volumes_Å3": {"Sc": 10.9, "Pt": 25.2, "Sn": 21.0}}, "ground_state": {"method": "r²SCAN", "program": "our DFT code", "energy_above_hull_meV_per_atom": 56, "magnetic_order": "none"}, "run_times": {"this_property": ["Our DFT code, r²SCAN single point with Bader charges (10 atoms, 432 k-points): 20 s on 16 vCPUs (AMD EPYC)."]}}